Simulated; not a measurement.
{"formula": "Tl2TeO3", "space_group": "P2_1/c", "property": "electric field gradients and quadrupole couplings", "method": {"name": "r²SCAN+rVV10", "program": "dft", "known_error": "In our tests on 74 crystals, 83 quadrupole couplings of various elements lay typically 10% from the measured ones, and within 25% four times in five, though small ones can be far off."}, "notes": ["The gradients are for atoms at rest. Vzz is the tensor's principal value of largest size. A coupling is the size of eQVzz/h, for the isotope's tabulated quadrupole moment Q (Stone, IAEA, INDC(NDS)-0833, 2021). A site's number counts its element's sites in the structure's order.", "Spin–orbit coupling is left out, which can move the gradients at and beside Tl and Te. In our tests it moved some heavy elements' by next to nothing, and Bi's in Bi₂Se₃ by over half.", "We haven't compared a gradient at Tl1 and Tl2 with measurement, so the known error doesn't cover it.", "The remaining notes are on the crystal's structure and ground state.", "The gap in r²SCAN+rVV10 is typically 20 to 30% too narrow, by our tests."], "caution": "Some of these results are doubtful; see the notes after them.", "structure": {"cell": {"a": 8.877, "b": 4.824, "c": 11.693, "beta": 109.48}, "sites": [["Tl", "4e", 0.0044, 0.2348, 0.3854], ["Tl", "4e", 0.3079, 0.2305, 0.1884], ["Te", "4e", 0.3339, 0.7494, 0.4291], ["O", "4e", 0.1142, 0.7006, 0.3424], ["O", "4e", 0.3312, 0.1384, 0.4265], ["O", "4e", 0.4078, 0.6956, 0.2976]], "relaxed_in": "r²SCAN+rVV10", "starting_structure": "a calculated one from the Materials Cloud three-dimensional crystals database, as copied in the data set Massive Atomic Diversity"}, "values": {"sites": {"Tl1": {"Vzz_1e21_V_per_m2": 9.86, "asymmetry": 0.88}, "Tl2": {"Vzz_1e21_V_per_m2": -11.9, "asymmetry": 0.48}, "Te": {"Vzz_1e21_V_per_m2": -44.6, "asymmetry": 0.06}, "O1": {"Vzz_1e21_V_per_m2": 9.55, "asymmetry": 0.08, "Vzz_axis": "towards a neighbouring Te", "isotope": "17O", "quadrupole_coupling_size_MHz": 5.91, "highest_NQR_line_MHz": 1.77}, "O2": {"Vzz_1e21_V_per_m2": 9.81, "asymmetry": 0.07, "Vzz_axis": "towards a neighbouring Te", "isotope": "17O", "quadrupole_coupling_size_MHz": 6.07, "highest_NQR_line_MHz": 1.82}, "O3": {"Vzz_1e21_V_per_m2": 10.4, "asymmetry": 0.18, "Vzz_axis": "towards a neighbouring Te", "isotope": "17O", "quadrupole_coupling_size_MHz": 6.46, "highest_NQR_line_MHz": 1.93}}}, "ground_state": {"method": "r²SCAN+rVV10", "program": "dft", "energy_above_hull_meV_per_atom": 0, "magnetic_order": "none"}, "notes_on_the_results": {"notes": ["By Löwdin's projections, O1's p orbital along the axis of Vzz holds 1.47 electrons, and the two across it 1.75 each on average; O2's p orbital along the axis of Vzz holds 1.48 electrons, and the two across it 1.76 each on average; O3's p orbital along the axis of Vzz holds 1.46 electrons, and the two across it 1.75 each on average. These counts move charge from anions to cations, so they compare only between sites with like neighbours, and to about 0.03 electron. In our tests such counts followed large changes of a gradient, but not always those of about 10%.", "Where the asymmetry is near 1, Vzz's sign and axis say little."]}, "run_times": {"this_property": ["r²SCAN+rVV10 single point with electric field gradients (24 atoms, 96 k-points): 21 s on 16 vCPUs (AMD EPYC).", "r²SCAN+rVV10 single point (24 atoms, 96 k-points): 26 s on 16 vCPUs (AMD EPYC).", "Together these used 13 vCPU-minutes."]}}